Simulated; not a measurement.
{"formula": "Sc2InGa", "space_group": "Pmma", "property": "relaxed structure and formation energy", "method": {"name": "r²SCAN", "program": "dft", "known_error": "On alloys and other crystals with few anions or none in our tests, it missed measured formation enthalpies by 0.05 eV per atom and volumes by 1.5% on average. Its competing phases and elements may have used any of our builds. Put on one zero, their energies agreed within 0.13 meV per atom in nine of ten, but about one magnetic run in fifty ended in another state."}, "notes": ["A learned potential took the relaxation's first steps, and DFT finished it. No distortion of lower symmetry was looked for, except any that an order of spins or orbitals brings, so the crystal may be unstable against one.", "The hull is built from a list of measured and predicted phases of these elements, in the same method. Most of those were relaxed by a learned potential and then loosely by DFT, which in a few left the potential's cell as it was.", "In our tests the cohesive energies of 22 transition metals missed by 0.4 eV per atom on average, and a compound carries its elements' errors in proportion.", "The states at the Fermi level are averaged over about 0.1 eV.", "A label such as Sc1 counts that element's sites, in the structure's order.", "The formation energy is relative to hcp Sc (ferromagnetic in r²SCAN, unlike the real metal; the moments lower that metal by about 40 meV per Sc atom), tetragonal In and α-Ga.", "Our list of phases has no other structure of this formula, so none was compared."], "caution": "Some of these results are doubtful; see the notes after them.", "values": {"formation_energy_eV_per_atom": -0.554, "energy_above_hull_meV_per_atom": 66, "cohesive_energy_eV_per_atom": 3.88, "band_gap_eV": 0.0, "states_at_fermi_level_per_eV_per_atom": 0.41, "unenhanced_sommerfeld_coefficient_mJ_per_K2_per_mol_of_atoms": 0.96, "density_g_per_cm3": 5.56, "volume_Å3_per_atom": 20.5, "magnetic_order": "antiferromagnetic", "kind_of_order_is_decided_in_this_method": false, "net_moment_μB_per_formula_unit": 0.0, "dimensions_of_bonding": 3, "is_polar": false, "nearest_neighbours_Å": {"Sc–Ga": 2.86, "Sc–In": 3.01}, "neighbours": {"Sc1": "6 Ga (2 at 2.88 and 4 at 2.99 Å), 2 In at 3.12 Å and 6 Sc (2 at 3.34, 2 at 3.40 and 2 at 3.42 Å)", "Sc2": "2 Ga at 2.86 Å, 6 In (4 at 3.01 and 2 at 3.09 Å) and 4 Sc (2 at 3.34 and 2 at 3.40 Å)", "In": "8 Sc (4 at 3.01, 2 at 3.09 and 2 at 3.12 Å) and 4 In (2 at 3.31 and 2 at 3.40 Å)", "Ga": "8 Sc (2 at 2.86, 2 at 2.88 and 4 at 2.99 Å)"}, "shortest_distances_of_other_pairs_Å": {"Ga–Ga": 3.35, "In–Ga": 3.63}, "lowest_mixture_of_other_formulas": [{"formula": "ScGa", "space_group": "Cmcm", "share_of_atoms": 0.5, "formation_energy_eV_per_atom": -0.683, "structure_is_from": "the Materials Project"}, {"formula": "ScIn", "space_group": "P4/mmm", "share_of_atoms": 0.5, "formation_energy_eV_per_atom": -0.556, "structure_is_from": "the Materials Project"}], "energy_above_that_mixture_meV_per_atom": 66}, "structure": {"cell": {"a": 4.918, "b": 3.397, "c": 9.819}, "sites": [["Sc", "2e", 0.25, 0, 0.1208], ["Sc", "2e", 0.25, 0, 0.6497], ["In", "2f", 0.25, 0.5, 0.3874], ["Ga", "2f", 0.25, 0.5, 0.884]], "relaxed_in": "r²SCAN", "before_relaxation": {"source": "a calculated one from the Alexandria database", "space_group": "Pmma", "cell": {"a": 4.959, "b": 3.386, "c": 9.905}, "sites": [["Sc", "2e", 0.25, 0, 0.122], ["Sc", "2e", 0.25, 0, 0.6513], ["In", "2f", 0.25, 0.5, 0.3881], ["Ga", "2f", 0.25, 0.5, 0.8853]]}}, "notes_on_the_results": {"notes": ["The magnetic order is undecided, since the lowest states are too close to rank with confidence. Only some starts reach its moments, and DFT often gives such a metal moments that the real one lacks, so this one's may not be real."]}, "run_times": {"relaxation_and_ground_state": ["The learned potential PET-MAD, first guess at the structure, which DFT may not use (8 atoms): 12 s on 4 vCPUs (Intel Xeon).", "r²SCAN single point, 10 runs (8 atoms): from 8 s (216 k-points, light settings) to 22 s (210 k-points, spin-polarised, light settings) on 4 vCPUs, summing to 2.4 min.", "r²SCAN single point, 9 runs (16 atoms, spin-polarised): from 9 s (96 k-points, light settings) to 45 s (108 k-points, light settings) on 16 vCPUs, summing to 2.3 min.", "r²SCAN relaxation (8 atoms, 240 k-points, 6 steps): 12 s on 16 vCPUs (AMD EPYC).", "r²SCAN single point with band energies (16 atoms, 280 k-points, bands at 150 k-points, spin-polarised): 38 s on 16 vCPUs (AMD EPYC).", "Together these used 61 vCPU-minutes."]}}